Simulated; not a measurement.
{"formula": "In2Sn2S3", "space_group": "C2/c", "property": "relaxed structure and formation energy", "method": {"name": "r²SCAN+rVV10", "program": "dft"}, "notes": ["A learned potential took the relaxation's first steps, and DFT finished it. No distortion of lower symmetry was looked for, except any that an order of spins or orbitals brings, so the crystal may be unstable against one.", "The values with spin–orbit coupling rest on a further run, with no atom moved. All the others leave it out.", "The hull is built from a list of measured and predicted phases of these elements, in the same method. Most of those were relaxed by a learned potential and then loosely by DFT, which in a few left the potential's cell as it was.", "A label such as S1 counts that element's sites, in the structure's order.", "The formation energy is relative to fcc In, grey Sn and orthorhombic S₈.", "Our list of phases has no other structure of this formula, so none was compared."], "caution": "Some of these results are doubtful; see the notes after them.", "values": {"formation_energy_eV_per_atom": -0.437, "energy_above_hull_meV_per_atom": 131, "cohesive_energy_eV_per_atom": 3.5, "band_gap_eV": 0.0, "states_at_fermi_level_per_eV_per_atom": 0.03, "unenhanced_sommerfeld_coefficient_mJ_per_K2_per_mol_of_atoms": 0.07, "density_g_per_cm3": 5.35, "volume_Å3_per_atom": 24.96, "magnetic_order": "none", "formation_energy_with_spin_orbit_eV_per_atom": -0.429, "band_gap_with_spin_orbit_eV": 0.0, "states_at_fermi_level_with_spin_orbit_per_eV_per_atom": 0.03, "dimensions_of_bonding": 3, "is_polar": false, "nearest_neighbours_Å": {"Sn–S": 2.62, "In–S": 2.69}, "neighbours": {"In": "4 S at 2.69 to 3.34 Å, 1 In at 3.33 Å and 2 Sn at 3.43 and 3.45 Å [InS₄, all to one side, with angles of 75 to 167°]", "Sn": "4 S at 2.62 to 2.99 Å, 2 In at 3.43 and 3.45 Å and 1 Sn at 3.45 Å [SnS₄, all to one side, with angles of 80 to 161°; 1 more S at 3.38 Å]", "S1": "4 Sn (2 at 2.65 and 2 at 2.84 Å) and 2 In at 3.34 Å", "S2": "2 Sn at 2.62 and 2.99 Å and 3 In (1 at 2.69, 1 at 2.77 and 1 at 3.01 Å)"}, "lowest_mixture_of_other_formulas": [{"formula": "In4SnS4", "space_group": "Pa-3", "share_of_atoms": 0.643, "formation_energy_eV_per_atom": -0.651, "structure_is_from": "the Materials Project"}, {"formula": "SnS", "space_group": "Pnma", "share_of_atoms": 0.286, "formation_energy_eV_per_atom": -0.522, "structure_is_from": "the Materials Project"}, {"formula": "Sn", "share_of_atoms": 0.071}], "energy_above_that_mixture_meV_per_atom": 131}, "structure": {"cell": {"a": 12.351, "b": 8.176, "c": 7.119, "beta": 103.54}, "sites": [["In", "8f", 0.1056, 0.1302, 0.0661], ["Sn", "8f", 0.1298, 0.3629, 0.4774], ["S", "4e", 0, 0.5757, 0.25], ["S", "8f", 0.2611, 0.4162, 0.1793]], "relaxed_in": "r²SCAN+rVV10", "before_relaxation": {"source": "a calculated one from the Open Quantum Materials Database", "space_group": "C2/c", "cell": {"a": 14.045, "b": 7.844, "c": 7.12, "beta": 104.95}, "sites": [["In", "8f", 0.1228, 0.1087, 0.0286], ["Sn", "8f", 0.1185, 0.3643, 0.4625], ["S", "4e", 0, 0.5946, 0.25], ["S", "8f", 0.2317, 0.4168, 0.187]]}}, "notes_on_the_results": {"notes": ["The states at the Fermi level are averaged over about 0.1 eV. Its bands overlap so little that this average may be what gives it most of them, so they and the Sommerfeld coefficient are only rough.", "The crystal's relaxation moved far from the starting structure.", "Through its 4 S, In shares edges with 1 In and 2 Sn, and corners with 5 In (In–S–In 88 to 155°) and 6 Sn. Through its 4 S, Sn shares edges with 2 In and 3 Sn, and corners with 6 In and 2 Sn (Sn–S–Sn 98 to 160°).", "No moments survive from a start with parallel spins.", "It has no gap, as the valence and conduction bands overlap, by at least 0.10 eV.", "With spin–orbit coupling it has no gap, as the valence and conduction bands overlap by at least 0.10 eV. Without it there is none, as they overlap by at least 0.10 eV. The two overlaps come from different k-points, so a change in them needn't all be the coupling's.", "Its bands, in r²SCAN+rVV10, touch or overlap only slightly, and that functional can close a real gap."], "on_the_method": {"known_error": "On compounds with a large volume per atom in our tests, it missed measured formation enthalpies by 0.06 eV per atom and volumes by 1.7% on average. Its competing phases and elements may have used any of our builds. Put on one zero, their energies agreed within 0.13 meV per atom in nine of ten, but about one magnetic run in fifty ended in another state."}}, "run_times": {"relaxation_and_ground_state": ["The learned potential PET-MAD, first guess at the structure, which DFT may not use (14 atoms): 10 s on 4 vCPUs (AMD EPYC).", "r²SCAN+rVV10 single point, 3 runs (14 atoms, 30 k-points): from 10 s (light settings) to 18 s (spin-polarised) on 4 vCPUs (AMD EPYC), summing to 42 s.", "r²SCAN+rVV10 relaxation, 4 runs (14 atoms): from 13 s (60 k-points, 7 steps) to 30 s (50 k-points, 16 steps) on 16 vCPUs (AMD EPYC), summing to 80 s.", "r²SCAN+rVV10 single point with band energies, 3 runs (14 atoms, 144 k-points): from 10 s (bands at 15 k-points) to 26 s (bands at 209 k-points) on 16 vCPUs (AMD EPYC), summing to 49 s.", "r²SCAN+rVV10 single point with density of states (14 atoms, 60 k-points, 480-point k-mesh for the density of states): 16 s on 16 vCPUs (AMD EPYC).", "r²SCAN+rVV10+SOC single point with density of states (14 atoms, 60 k-points, 480-point k-mesh for the density of states): 3.5 min on 16 vCPUs (AMD EPYC).", "r²SCAN+rVV10+SOC single point with band energies (14 atoms, 60 k-points, bands at 13 k-points): 17 s on 16 vCPUs (AMD EPYC).", "Together these used 1.7 vCPU-hours."]}}